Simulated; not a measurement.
{"formula": "PtZn4", "space_group": "I4/m", "property": "optical response and colour of a metal", "method": {"name": "r²SCAN", "program": "dft", "known_error": "In our tests on 21 metals, its reflectance near 633 nm missed the measured one by 4 percentage points in the median, but by 19 to 28 in copper, TiN and AuAl₂, and in an earlier test by 38 in VN."}, "notes": ["The spectrum is that of independent particles, without local fields or spin–orbit coupling. The free electrons' damping isn't calculated, but taken as 0.1 eV. The transitions between bands are smeared by 0.1 eV, and their lifetimes, which would smooth peaks and dips, are left out.", "A reflectance is a flat surface's at normal incidence, and the colour is that of its mirror reflection in daylight. They and ε are means over polarisations. The film is free-standing and has that mean ε, and the sunlight is AM1.5G. The sphere is far smaller than the wavelength, and a value for a range is a mean over photon energy.", "The lowest plasmon is taken as the first energy at which ε₁ rises through zero with an ε₂ under 2, or under 5 if that zero is sharp. The strongest peak of energy loss can lie far higher. Over 8 eV ε₁ often grazes zero, so the plasmon can be many eV wide, and another zero could have counted. Its energy hasn't been tested against measurement."], "values": {"unscreened_plasma_energy_of_free_electrons_eV": 6.7, "least_unscreened_plasma_energy_over_polarisations_eV": 6.47, "polarisation_of_plasmon_and_onset": "none, as they are those of the mean ε", "lowest_plasmon_eV": 15.19, "interband_onset_eV": null, "reflectance_percent": {"450 nm": 60, "550 nm": 64, "633 nm": 69, "650 nm": 70}, "permittivity_at_633_nm": {"ε1": -13, "ε2": 19}, "interband_ε2": {"0.5 eV": 52, "0.75 eV": 52, "1 eV": 40, "1.25 eV": 35, "1.5 eV": 33, "2 eV": 18, "3 eV": 13, "5 eV": 8.0}, "plasmonic_quality_−ε1/ε2_at_633_nm": 0.7, "colour_CIELAB": {"L*": 84, "a*": 2, "b*": 4, "C*": 5}, "sunlight_absorbed_by_an_opaque_piece_percent": 30, "daylight_through_a_10_nm_film_percent": 23, "width_of_hyperbolic_range_eV": 0.0, "absorption_of_a_small_sphere_in_water_um2_per_um3": {"400 to 700 nm": 15, "700 to 1350 nm": 3.4}, "mean_interband_ε2_from_800_to_2500_nm": 43}, "structure": {"cell": {"a": 6.088, "c": 3.769}, "sites": [["Pt", "2a", 0, 0, 0], ["Zn", "8h", 0.2016, 0.398, 0]], "relaxed_in": "r²SCAN", "starting_structure": "a calculated one from the Alexandria database"}, "ground_state": {"method": "r²SCAN", "program": "dft", "energy_above_hull_meV_per_atom": 25, "magnetic_order": "none"}, "notes_on_the_results": {"notes": ["The free electrons' plasma energy is 6.70 eV (6.8 across c and 6.5 along c). With the transitions between bands, the lowest plasmon lies at 15.19 eV, where the mean ε₁ rises through zero and ε₂, with the free electrons' part, is 1.1.", "Up to 8 eV, the mean ε₂ of the transitions between bands has a local peak of 60 at 0.6 eV. It is already over 1 at 0.3 eV, the lowest energy that is looked at, so no onset is given. A clear window, in which it stays under 1 just above the plasmon, is looked for only where the plasmon lies under 5 eV.", "The absorption of a small sphere of it in water has no strong, clear peak between 0.5 and 5 eV, but rises to 67 μm² per μm³ by 5 eV. The sphere's plasmon needs ε₁ near −3.5 and a small ε₂."]}, "run_times": {"this_property": ["r²SCAN single point with independent-particle optics (5 atoms, 864 k-points, 28 empty bands): 6.0 min on 4 vCPUs (AMD EPYC)."]}}